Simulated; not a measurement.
{"formula": "GdMg2", "space_group": "Fd-3m", "property": "Bader charges", "method": {"name": "r²SCAN, with Bader's analysis of the density", "program": "our DFT code", "known_error": "In our tests on over 100 crystals, our DFT code's and VASP's mean charges of an element differed by 0.01 e in the median, and by about 0.3 e at most, in perchlorates, where our DFT code's match a calculation with all the electrons."}, "notes": ["Sites are numbered by element in the order of the structure's list, and are given only where an element's atoms differ by 0.05 e or more.", "A range is over the atoms of one site, which the magnetic order or its distortion makes unlike.", "A Bader charge is not an oxidation state: in a salt it's usually smaller, and in an alloy it also counts how the atoms share the space.", "Our own script averages the atoms' charges, and gives any maximum of the density on a bond between two like atoms of a non-metal or metalloid to those atoms.", "Electrons between the atoms, as in an electride, count as an atom's unless the density has a maximum there.", "The remaining notes are on the crystal's structure and ground state.", "r²SCAN can choose the wrong magnetic order in a metal."], "caution": "The crystal's structure or ground state is in some doubt; see the notes after the results.", "structure": {"origin_choice": 2, "cell": {"a": 8.599}, "sites": [["Gd", "8a", 0.125, 0.125, 0.125], ["Mg", "16d", 0.5, 0.5, 0.5]], "relaxed_in": "r²SCAN", "starting_structure": "a measured one from the Crystallography Open Database"}, "values": {"mean_charges_e": {"Gd": 0.72, "Mg": -0.36}, "charges_of_unlike_sites_e": {"Mg": {"from": -0.7, "to": -0.25}}, "mean_basin_volumes_Å3": {"Gd": 28.5, "Mg": 25.5}}, "ground_state": {"method": "r²SCAN", "program": "our DFT code", "energy_above_hull_meV_per_atom": 0, "magnetic_order": "antiferromagnetic"}, "notes_on_the_results": {"notes": ["The remaining notes are on the crystal's structure and ground state.", "In its magnetic order, a distortion shifts atoms by up to 0.01 Å, which is averaged out in the structure that is given."]}, "run_times": {"this_property": ["Our DFT code, r²SCAN single point with Bader charges (12 atoms, 256 k-points, spin-polarised): 41 s on 16 vCPUs (AMD EPYC)."]}}